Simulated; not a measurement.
{"formula": "RbAcPdO3", "space_group": "C2/m", "property": "orbital make-up of the electronic states", "method": {"name": "r²SCAN, with Löwdin's projections of the states", "program": "our DFT code", "known_error": "In our tests on 61 crystals, our DFT code and VASP agreed within 0.05 eV on a centre and 1 point on a share nine times in ten, but another choice of orbitals often changes a share by 10 to 60% of itself, and typically moves a centre by 0.1 eV, or by 0.3 for an early metal's d and 0.7 for a metal's p."}, "notes": ["Our DFT code projects the states on free atoms' orbitals, made orthogonal by Löwdin's method, and our own script averages over energy, so counts and shares are approximate.", "A shell's centre is the mean energy of the middle 80% of its filled states, over all its element's atoms, and its marks are the means around their 10% and 90% points. Its count includes its share of the bonds, so a formally empty shell has one too.", "What a shell has below the lowest energy that is counted, as in the 2s bands of N, O and F, is left out, so its count can be short.", "Energies are from the valence-band top, and states are counted down to −12 eV, or −17 for Rb 4p. A shell may have gaps between its marks, so its centre is a mean and needn't be a level. Weight in a distant band can pull a mark far out, and the centre too.", "The shares of the highest filled and the lowest empty state are means over any states that are degenerate with them. Those within 0.3 eV can differ, since a flatter band nearby can outweigh that state.", "The rest of the states lies in shells that aren't named, such as most elements' outer s, or in no orbital, as between the atoms. Most metals' empty p shells aren't projected on, so their neighbours' counts and shares take in part of that weight.", "The d shell of Ac is wide enough to take in part of the neighbours' states, so its weight in the filled states can be too high.", "The f shell of Ac is empty in the free atom, so its count is mixed in from other states, and its weight in the filled states depends much on the projection.", "r²SCAN puts the empty f levels of Ac too low, so their share of the lowest empty states can be too high.", "These states are calculated without spin–orbit coupling, which would split Rb 4p."], "caution": "The crystal's structure or ground state is in some doubt; see the notes after the results.", "structure": {"cell": {"a": 13.871, "b": 4.051, "c": 7.907, "beta": 106.02}, "sites": [["Rb", "4i", 0.1381, 0, 0.0633], ["Pd", "4i", 0.4927, 0, 0.72], ["Ac", "4i", 0.1503, 0, 0.5848], ["O", "4i", 0.0072, 0, 0.3092], ["O", "4i", 0.3371, 0, 0.6315], ["O", "4i", 0.3538, 0, 0.2171]], "relaxed_in": "r²SCAN", "starting_structure": "a calculated one from the Alexandria database"}, "values": {"filled_shells": {"Rb 4p": {"electrons_per_atom": 5.9, "centre_eV": -10.77, "lower_mark_eV": -11.0, "upper_mark_eV": -10.6}, "Pd 4d": {"electrons_per_atom": 8.6, "centre_eV": -2.55, "lower_mark_eV": -4.9, "upper_mark_eV": -0.6}, "Ac 6d": {"electrons_per_atom": 1.2, "centre_eV": -3.12, "lower_mark_eV": -5.1, "upper_mark_eV": -1.1}, "Ac 5f": {"electrons_per_atom": 0.5, "centre_eV": -2.54, "lower_mark_eV": -5.3, "upper_mark_eV": -0.8}, "O 2p": {"electrons_per_atom": 4.8, "centre_eV": -2.73, "lower_mark_eV": -4.9, "upper_mark_eV": -0.8}}, "shares_within_0.3_eV_of_the_valence_band_top_percent": {"O 2p": 52, "Pd 4d": 42, "Ac 6d": 1, "the rest": 4}, "shares_within_0.3_eV_of_the_conduction_band_bottom_percent": {"Pd 4d": 54, "O 2p": 25, "Ac 5f": 2, "Ac 6d": 2, "the rest": 16}, "shares_of_the_highest_filled_state_percent": {"O 2p": 53, "Pd 4d": 41, "Ac 6d": 1, "the rest": 4}, "shares_of_the_lowest_empty_state_percent": {"Pd 4d": 57, "O 2p": 20, "Ac 5f": 3, "Ac 6d": 1, "the rest": 18}}, "ground_state": {"method": "r²SCAN", "program": "our DFT code", "energy_above_hull_meV_per_atom": 0, "magnetic_order": "none"}, "notes_on_the_results": {"notes": ["The highest energy at which Rb 4p holds most of the states is −10.52 eV, and the next band begins 3.90 eV above that.", "The remaining notes are on the crystal's structure and ground state.", "In our tests on compounds of Rh, Ir, Pd, Pt or Au with oxygen or a halogen, so narrow a gap in r²SCAN was typically 45 to 65% narrower than HSE06's, which may itself be too wide."]}, "run_times": {"this_property": ["Our DFT code, r²SCAN single point with density of states (12 atoms, 256 k-points, 1,568-point k-mesh for the density of states): 2.1 min on 16 vCPUs (Intel Xeon)."]}}